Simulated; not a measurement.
{"material": "amorphous Si₆₃Ba₂₀B₁₇ oxide", "family": "silicate glasses and oxynitrides", "design": {"base": "Si", "second": "Ba", "second_percent": 20, "third": "B", "third_percent": 17, "fourth": null, "fourth_percent": 0, "nitrogen": 0}, "nominal_atomic_percent": {"B": 6.26, "Ba": 7.37, "O": 63.17, "Si": 23.2}, "method": "One cell of this glass, which learned potentials quenched from the melt and DFT then relaxed. One cell's values scatter about the glass's. Springs kept the hot anions from pairing. So fast a quench leaves more disorder than a real glass has, and the composition may really crystallise or unmix. VASP then calculated the cells in r²SCAN+rVV10 at one k-point, without spin. A learned potential proposes how the ions follow a strain or a field, and directions in which it slides are pinned. That can leave one cell's modulus a fifth too high. The moduli are Voigt's averages, an upper bound. Neighbours are counted within 1.32 times the cation's usual distance to its three nearest anions, and their means are over the cations. The mean bond length averages each kind of bond's median. The formation energy is from the elements' crystals and molecules, with no correction. The electrons' responses are plain r²SCAN's. The spectrum is of independent electrons on a finer mesh, with the empty bands raised by HSE06's shift. Tauc's line is fitted where α is 30,000 to 200,000 per cm, and no gap is given where it ends well below the cells' lowest transitions. The index is at 633 nm, from ε∞ in a finite field, with that spectrum's dispersion.", "check_against_measurements": {"summary": "Against measurements on dense films and bulk glasses of oxides and oxynitrides, this method's mean error, and its root-mean-square error in a change, were: density 1% low and 5% (45 cases); Young's modulus 18% low and 21% (29 cases); index 1% high and 3% (34 cases); dielectric constant κ 3% low and 37% (76 cases); Tauc gap 13% low and 23% (31 cases, and 1 with no value). Over amorphous materials of all sorts, they were 1% high and 2% for 50 bond lengths, and 1% high and 13% for 53 coordination numbers. No formation energy or thermal conductivity was compared.", "properties": {"density": {"bar": "met", "least_change_taken_as_resolved": "12%"}, "Young's modulus": {"bar": "missed, with an error in a change of 21% (23% among films), against a bar of 11% and 64% for predicting no change", "least_change_taken_as_resolved": "26%"}, "refractive index": {"bar": "missed, with an error in a change of 4.1% among films, against a bar of 3.5% and 19% for predicting no change", "least_change_taken_as_resolved": "7%"}, "dielectric constant κ": {"bar": "missed, with an error in a change of 37% (45% among films), against a bar of 15% and 90% for predicting no change", "least_change_taken_as_resolved": "57%"}, "Tauc gap": {"bar": "missed, with an error in a change of 23%, against a bar of 9% and 39% for predicting no change", "least_change_taken_as_resolved": "26%"}, "mean bond length": {"bar": "missed, with an error in a change of 2.7% among films, against a bar of 2% and 22% for predicting no change", "least_change_taken_as_resolved": "4%"}, "mean coordination number": {"bar": "missed, with an error in a change of 13% (15% among films), against a bar of 10% and 69% for predicting no change", "least_change_taken_as_resolved": "17%"}}}, "atoms_in_the_cell": {"B": 6, "Ba": 8, "O": 63, "Si": 23}, "density_g_per_cm3": 3.218, "youngs_modulus_gpa": 56.647, "mean_coordination": 4.676, "mean_bond_length_angstrom": 2.052, "formation_energy_ev_per_atom": -3.007, "static_dielectric_constant": 6.866, "refractive_index": 1.582, "tauc_gap_ev": 6.285, "bulk_modulus_gpa": 39.277, "shear_modulus_gpa": 22.486, "electronic_dielectric_constant": 2.466, "hse06_gap_between_levels_at_gamma_ev": 5.833, "failures": [], "structure_from_the_learned_potential": {"cubic_cell_side_angstrom": 11.35, "positions_angstrom": {"B": [[4.348, 8.494, 6.47], [1.813, 3.471, 3.385], [3.382, 5.432, 3.162], [2.36, 7.311, 4.578], [7.578, 8.352, 9.286], [10.253, 8.957, 10.675]], "Ba": [[0.056, 0.524, 4.046], [7.146, 0.699, 2.499], [1.585, 10.356, 0.351], [7.263, 10.874, 7.057], [4.218, 1.975, 5.568], [5.455, 5.417, 5.866], [0.84, 4.688, 6.186], [9.043, 8.329, 2.495]], "O": [[5.457, 8.399, 5.663], [6.771, 3.833, 2.082], [0.031, 3.289, 0.259], [0.047, 0.76, 1.411], [6.841, 2.85, 5.476], [2.288, 2.039, 0.615], [8.093, 5.689, 3.531], [3.747, 9.035, 1.8], [7.292, 9.837, 4.364], [7.611, 6.239, 1.141], [0.134, 1.494, 7.489], [9.24, 9.896, 10.442], [7.414, 9.714, 1.063], [10.598, 8.355, 6.803], [4.618, 4.61, 3.432], [0.799, 2.789, 2.709], [3.709, 7.365, 6.874], [3.012, 6.118, 4.447], [1.632, 10.661, 7.633], [1.311, 6.417, 7.857], [9.149, 1.316, 9.017], [7.74, 6.29, 6.034], [7.758, 4.755, 8.466], [9.361, 4.396, 1.65], [2.599, 8.488, 8.939], [8.956, 2.343, 0.147], [3.995, 9.716, 6.971], [2.108, 2.998, 4.611], [10.758, 8.75, 0.525], [3.687, 6.059, 9.053], [4.382, 1.626, 10.421], [2.923, 8.506, 4.223], [5.095, 2.02, 3.031], [6.211, 5.115, 10.629], [10.704, 8.308, 9.518], [3.032, 3.768, 10.022], [9.922, 6.189, 8.158], [0.824, 0.541, 9.883], [3.669, 10.744, 9.372], [10.166, 3.63, 8.115], [5.761, 7.944, 3.075], [7.514, 7.248, 10.076], [2.769, 1.515, 8.222], [8.413, 8.406, 8.203], [9.255, 4.126, 5.3], [6.876, 9.49, 9.642], [7.015, 2.705, 9.832], [9.515, 4.72, 10.402], [4.454, 3.523, 0.924], [1.127, 7.325, 5.175], [4.751, 10.27, 3.899], [3.119, 4.156, 7.223], [5.407, 7.434, 0.445], [8.875, 1.778, 3.981], [3.701, 6.411, 2.147], [2.23, 10.853, 3.041], [5.248, 4.045, 8.476], [5.337, 0.901, 7.918], [9.067, 1.771, 6.524], [7.402, 0.399, 10.809], [10.12, 6.612, 4.84], [10.715, 9.194, 4.291], [2.306, 4.575, 2.752]], "Si": [[6.617, 6.54, 11.245], [1.3, 0.747, 8.418], [2.928, 9.881, 8.218], [4.148, 0.928, 8.972], [9.978, 7.803, 8.173], [10.978, 7.977, 5.261], [5.889, 9.114, 4.227], [8.408, 2.668, 5.225], [3.315, 9.753, 3.245], [5.161, 3.467, 2.391], [9.99, 2.044, 7.819], [9.336, 4.86, 8.8], [8.166, 1.694, 10.262], [9.849, 3.703, 0.275], [6.558, 4.164, 9.375], [3.512, 2.77, 11.204], [8.773, 5.685, 5.041], [3.649, 4.46, 8.686], [2.691, 7.026, 8.207], [4.646, 7.655, 1.874], [7.916, 4.957, 2.116], [0.762, 2.16, 1.199], [7.721, 10.16, 10.939]]}}, "structure_relaxed_by_dft": {"cubic_cell_side_angstrom": 11.328, "positions_angstrom": {"B": [[4.347, 8.472, 6.445], [1.799, 3.456, 3.372], [3.379, 5.416, 3.158], [2.369, 7.299, 4.578], [7.566, 8.339, 9.269], [10.223, 8.953, 10.664]], "Ba": [[0.049, 0.534, 4.024], [7.151, 0.698, 2.496], [1.593, 10.305, 0.35], [7.258, 10.829, 7.039], [4.208, 1.984, 5.551], [5.457, 5.408, 5.847], [0.817, 4.679, 6.173], [9.018, 8.295, 2.497]], "O": [[5.458, 8.366, 5.641], [6.76, 3.806, 2.084], [0.029, 3.281, 0.24], [0.035, 0.743, 1.391], [6.818, 2.897, 5.443], [2.286, 2.019, 0.596], [8.06, 5.669, 3.546], [3.749, 9.025, 1.796], [7.306, 9.819, 4.355], [7.581, 6.213, 1.147], [0.12, 1.476, 7.461], [9.177, 9.86, 10.435], [7.351, 9.675, 1.079], [10.593, 8.355, 6.786], [4.606, 4.585, 3.431], [0.803, 2.767, 2.679], [3.69, 7.347, 6.836], [3.015, 6.101, 4.445], [1.645, 10.641, 7.6], [1.298, 6.405, 7.85], [9.144, 1.292, 9.025], [7.734, 6.324, 6.041], [7.74, 4.737, 8.429], [9.348, 4.385, 1.67], [2.607, 8.471, 8.915], [8.931, 2.338, 0.17], [4.015, 9.695, 6.958], [2.075, 2.985, 4.608], [10.736, 8.753, 0.538], [3.697, 6.049, 9.018], [4.389, 1.643, 10.386], [2.935, 8.494, 4.223], [5.072, 1.991, 3.021], [6.194, 5.098, 10.589], [10.689, 8.329, 9.497], [3.014, 3.774, 9.999], [9.904, 6.188, 8.156], [0.812, 0.527, 9.859], [3.673, 10.73, 9.357], [10.153, 3.62, 8.131], [5.767, 7.927, 3.059], [7.517, 7.233, 10.062], [2.76, 1.518, 8.208], [8.398, 8.404, 8.184], [9.248, 4.134, 5.321], [6.831, 9.464, 9.622], [7.01, 2.691, 9.806], [9.469, 4.722, 10.399], [4.439, 3.522, 0.924], [1.138, 7.317, 5.176], [4.759, 10.253, 3.899], [3.099, 4.15, 7.191], [5.391, 7.417, 0.423], [8.877, 1.786, 3.993], [3.703, 6.4, 2.144], [2.233, 10.844, 3.039], [5.228, 4.011, 8.443], [5.334, 0.908, 7.882], [9.006, 1.793, 6.546], [7.366, 0.394, 10.81], [10.108, 6.607, 4.828], [10.707, 9.184, 4.261], [2.296, 4.564, 2.745]], "Si": [[6.608, 6.519, 11.212], [1.293, 0.742, 8.396], [2.94, 9.864, 8.199], [4.15, 0.934, 8.943], [9.969, 7.804, 8.156], [10.968, 7.972, 5.244], [5.9, 9.094, 4.214], [8.39, 2.685, 5.229], [3.321, 9.744, 3.244], [5.151, 3.443, 2.387], [9.962, 2.036, 7.822], [9.313, 4.858, 8.791], [8.149, 1.677, 10.261], [9.825, 3.701, 0.286], [6.542, 4.141, 9.338], [3.504, 2.77, 11.174], [8.755, 5.691, 5.049], [3.637, 4.449, 8.656], [2.688, 7.01, 8.179], [4.646, 7.643, 1.858], [7.898, 4.94, 2.128], [0.757, 2.14, 1.169], [7.659, 10.128, 10.932]]}}, "run_times": ["melt and quench on the learned potential PET-MAD-S 1.6 (with VASP's single points, to correct its pressure), 6 runs (98 to 100 atoms): 5,695 to 7,549 s each on 4 vCPUs (AMD EPYC).", "r²SCAN+rVV10 relaxation in VASP, 6 runs (98 to 100 atoms): 329 to 1,218 s each on 16 vCPUs (AMD EPYC).", "r²SCAN response to a field in VASP, 4 runs (98 to 100 atoms): 1,124 to 1,907 s each on 16 vCPUs (AMD EPYC).", "r²SCAN+rVV10 force constants in VASP, 4 runs (98 to 100 atoms): 435 to 753 s each on 16 vCPUs (AMD EPYC).", "r²SCAN+rVV10 elastic constants in VASP, 6 runs (98 to 100 atoms): 749 to 1,090 s each on 16 vCPUs (AMD EPYC).", "HSE06 levels in VASP, 4 runs (98 to 100 atoms): 132 to 220 s each on 16 vCPUs (AMD EPYC, Intel Xeon).", "r²SCAN optical spectrum in VASP, 4 runs (98 to 100 atoms): 333 to 1,014 s each on 16 vCPUs (AMD EPYC, Intel Xeon)."]}